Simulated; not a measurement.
{"formula": "Ag(AsF6)2", "space_group": "P-1", "property": "dielectric response", "method": {"name": "r²SCAN+rVV10 finite displacements for the vibrations and the Born charges, by forces and Berry phases, and HSE06 perturbation theory for the electronic permittivity, at 0 K, in its magnetic order", "program": "dft", "known_error": "In our tests of this method on magnetic insulators in which HSE06 gave a value, most of them with a U, the electronic permittivity was typically 5% from the measured one (12 crystals, whose mean errors reached 10%), and the static one typically 7% (15, many measured at room temperature, whose mean errors reached 21%), but no tested crystal was made of layers or chains or had a moment on a 4d or 5d metal."}, "notes": ["Perturbation theory here doesn't take r²SCAN with spin, so the electronic permittivity is HSE06's, on the same structure.", "The indices and the reflectance, at normal incidence, hold well below the gap and above the vibrations, and the polarisability is by Clausius and Mossotti's relation. A single permittivity is a mean over directions, and the single index and the reflectance follow from the mean electronic permittivity. The principal indices are listed lowest first, and the birefringence is their spread.", "Tensors have x along a and y in the plane of a and b, and a Born tensor is that of the atom at its site's listed position, with a row for each direction of the field. An element's sites are numbered in the structure's order.", "The listed frequencies are harmonic, at Γ and transverse, with each degenerate set given once. Stability away from Γ wasn't calculated.", "The remaining notes are on the crystal's structure and ground state.", "Without a U, the gap in r²SCAN+rVV10 of a compound with moments on an open d shell can be several times too narrow.", "r²SCAN+rVV10 can choose the wrong magnetic order, or give one to a crystal that really has none."], "caution": "Some of these results are doubtful; see the notes after them.", "values": {"static_permittivity": 4.55, "electronic_permittivity": 2.27, "ionic_permittivity": 2.28, "refractive_index": 1.51, "principal_refractive_indices": [1.438, 1.529, 1.553], "birefringence": 0.116, "reflectance_below_the_gap": 0.041, "electronic_polarisability_Å3_per_formula_unit": 13.5, "static_permittivity_tensor": [[4.32, 0.6, -0.5], [0.6, 5.2, 0.02], [-0.5, 0.02, 4.14]], "electronic_permittivity_tensor": [[2.26, 0.06, -0.12], [0.06, 2.39, 0.05], [-0.12, 0.05, 2.17]], "born_charges_e": [{"site": "Ag", "mean": 2.29, "tensor": [[2.31, 0.22, -0.06], [0.06, 2.75, 0.1], [-0.46, 0.09, 1.8]]}, {"site": "As", "mean": 4.23, "tensor": [[3.87, 0.1, -0.75], [0.51, 4.42, -0.1], [0.25, 0.18, 4.39]]}, {"site": "F1", "mean": -0.78, "tensor": [[-0.84, 0.16, 0.07], [0.18, -0.84, -0.05], [-0.05, -0.04, -0.65]]}, {"site": "F2", "mean": -0.77, "tensor": [[-0.7, -0.19, 0], [-0.2, -0.83, -0.09], [-0.13, -0.2, -0.78]]}, {"site": "F3", "mean": -1.02, "tensor": [[-0.99, -0.48, 0.64], [-0.51, -0.99, 0.71], [0.33, 0.36, -1.08]]}, {"site": "F4", "mean": -0.79, "tensor": [[-0.63, -0.06, 0.23], [-0.08, -0.66, 0.07], [0.17, 0.17, -1.06]]}, {"site": "F5", "mean": -1.05, "tensor": [[-0.63, -0.08, 0], [-0.22, -1.56, -0.74], [-0.13, -0.59, -0.96]]}, {"site": "F6", "mean": -0.97, "tensor": [[-1.24, 0.44, -0.16], [0.29, -0.91, 0.15], [-0.21, 0.08, -0.75]]}], "infrared_active_frequencies_cm-1": [67, 93, 97, 121, 177, 195, 228, 256, 280, 328, 340, 347, 358, 402, 414, 464, 527, 638, 717, 727, 746], "permittivity_that_each_adds": [0.2, 0.05, 0.07, 0.19, 0.19, 0.07, 0.02, 0.05, 0.03, 0.48, 0.26, 0.02, 0.07, 0.07, 0.06, 0.12, 0.08, 0.05, 0.08, 0.06, 0.06], "other_optical_frequencies_cm-1": [62, 79, 93, 99, 126, 165, 232, 250, 256, 308, 357, 361, 365, 399, 412, 430, 520, 655, 717, 731, 764], "highest_polar_longitudinal_frequency_cm-1": 786}, "structure": {"cell": {"a": 4.98, "b": 5.142, "c": 8.286, "alpha": 75.84, "beta": 88.8, "gamma": 67.5}, "sites": [["Ag", "1a", 0, 0, 0], ["As", "2i", 0.2451, 0.5225, 0.7332], ["F", "2i", 0.1174, 0.271, 0.2671], ["F", "2i", 0.1862, 0.2899, 0.6383], ["F", "2i", 0.2154, 0.2889, 0.9359], ["F", "2i", 0.2946, 0.7476, 0.5606], ["F", "2i", 0.3119, 0.7319, 0.8654], ["F", "2i", 0.3842, 0.688, 0.2285]], "relaxed_in": "r²SCAN+rVV10", "starting_structure": "a guess, made by putting other elements into another crystal's structure, and relaxing or resizing it with learned potentials"}, "ground_state": {"method": "r²SCAN+rVV10", "program": "dft", "energy_above_hull_meV_per_atom": 0, "magnetic_order": "ferromagnetic", "kind_of_order_is_decided_in_this_method": false}, "notes_on_the_results": {"notes": ["Light that passes straight through the layers has indices of 1.492 and 1.553, which differ by 0.061.", "For a field straight across the layers the static permittivity is 4.14. Of the 2.28 that the ions add to the mean permittivity, 0.48 comes from the vibration at 328 cm⁻¹ (kinetic energy 63% F and 37% As), 0.26 from that at 340 cm⁻¹ (69% F and 30% As) and 0.20 from that at 67 cm⁻¹ (76% F and 21% Ag). The polar vibrations' mean frequency, weighted by what each adds and taken over inverse squares, is 159 cm⁻¹.", "The lowest optical vibration's kinetic energy is 68% F and 32% As, and the highest one's 78% F and 22% As.", "Where the gap without exact exchange is narrow or closed, as it is here, HSE06's electronic permittivity can be far off.", "The structure's symmetry forbids piezoelectricity.", "For comparison, the crystal was relaxed again and calculated wholly in PBEsol, with a U of 5 eV on Ag, without dispersion forces. Its volume there is 18.1% larger. Its gap on the k-mesh is then 1.46 eV. That gives a mean electronic permittivity of 2.37 and a static one of 4.50, with the lowest vibration at 41 cm⁻¹. That relaxation, and any run in PBEsol with phonons or Berry phases, count in this record's times, but not in its values.", "The remaining notes are on the crystal's structure and ground state.", "The magnetic order is undecided, since the lowest states are too close to rank with confidence."]}, "run_times": {"this_property": ["r²SCAN+rVV10 finite-difference Γ-point phonons with their ground state (15 atoms, 140 k-points, spin-polarised): 7.1 min on 16 vCPUs (AMD EPYC).", "r²SCAN+rVV10 single point with Berry-phase polarisation, 46 runs (15 atoms, 320 k-points, spin-polarised): 27 to 66 s each on 16 vCPUs, summing to 28 min.", "HSE06 single point (15 atoms, 48 k-points, spin-polarised): 32 s on 16 vCPUs (AMD EPYC).", "HSE06 DFPT permittivity and Born charges with their ground state (15 atoms, 48 k-points, further k-points of its own for the field's response, spin-polarised): 6.7 min on 32 vCPUs (AMD EPYC).", "PBEsol+U single point, 4 runs (15 atoms, spin-polarised): from 9 s (24 k-points, light settings) to 15 s (60 k-points) on 4 vCPUs (AMD EPYC), summing to 51 s.", "PBEsol+U search for the lowest filling of the orbitals, 2 runs (15 atoms, spin-polarised, light settings): 7 s (12 k-points) and 10 s (18 k-points) on 4 vCPUs (AMD EPYC).", "PBEsol+U relaxation, 3 runs (15 atoms, spin-polarised): from 11 s (48 k-points, 2 steps) to 38 s (60 k-points, 15 steps) on 16 vCPUs (AMD EPYC), summing to 67 s.", "PBEsol+U single point with band energies, 2 runs (15 atoms, 168 k-points, spin-polarised): 25 s (bands at 82 k-points) and 39 s (bands at 172 k-points) on 16 vCPUs (AMD EPYC).", "PBEsol+U DFPT Γ-point phonons, permittivity and Born charges with their ground state (15 atoms, 108 k-points, further k-points of its own for the field's response, spin-polarised): 1.9 min on 16 vCPUs (AMD EPYC).", "Together these used 14 vCPU-hours."]}}